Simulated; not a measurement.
{"series": "recombinative desorption, as the site changes (reaction: H* + H* → H₂(g); crystal: Ge; face: (001)-2×1; cover of the other sites: H; strain: strained by −1.5% in its plane)", "what_changes": "the site", "about": "These values are gathered from the members' own records, and the series may have further members that aren't given here. A pair of members is compared in the methods that have both. The methods disagree on it if two put it in opposite orders, each by more than any stated margin, and it's otherwise too close to tell if one is within that margin. Signs are counted likewise. A percentage is null where the mean size is within the margin. Agreement between methods doesn't show that they're right.", "quantities": [{"quantity": "the barrier from the lowest earlier minimum on the surface to the saddle, in eV", "methods_and_checks": ["Plane-wave PAW DFT on slabs in the DFT code, with no zero-point terms. A learned potential proposed the structures, r²SCAN+rVV10 converged them, and any other method is a single point on those. This sort of step missed our check against measurements. Against 6 measured barriers to the desorption of H₂ from Si, Ge and diamond, and of HCl and HBr from Ge, with zero-point terms added and the lowest of our mechanisms for each, r²SCAN+rVV10 was off by 0.33 eV on average (15% of their mean size), and too high in 4. On the same structures the error was 0.34 eV (15%) in HSE06-D3(BJ), 0.43 eV (19%) in rev-vdW-DF2, 0.49 eV (21%) in RPBE. Of 8 differences over 0.3 eV between those cases, r²SCAN+rVV10 had the right sign in 8, and was off by 0.63 eV (39%) on average. Most of the references rest on desorption peaks with an assumed prefactor, and are uncertain by about 15%. The largest misses, on diamond, are each for one mechanism. RPBE has no dispersion term, so can put a state that dispersion binds, as it does a large adsorbed molecule, far too high. The methods' agreement is therefore also counted without it. A value “on a cluster” is a hybrid's on the slab, corrected to the named method on a cluster that is cut from it, and so isn't independent of that hybrid's."], "members": [{"member": "at neighbouring atoms of two dimers in one row (Ge–H and Ge–H)", "r²SCAN+rVV10": 1.65, "HSE06-D3(BJ)": 1.7, "rev-vdW-DF2": 1.26, "RPBE": 1.32}, {"member": "at the two atoms of one dimer (Ge–H and Ge–H)", "r²SCAN+rVV10": 2.19, "HSE06-D3(BJ)": 2.25, "rev-vdW-DF2": 1.88, "RPBE": 1.95, "ωB97M-V on a cluster": 2.57}, {"member": "with both atoms from the first of two neighbouring top atoms that aren't dimerised (GeH–H and GeH–H)", "note": "Its own record lists a doubt.", "r²SCAN+rVV10": 1.66, "CCSD(T) on a cluster": 1.83, "HSE06-D3(BJ)": 1.73, "rev-vdW-DF2": 1.49, "RPBE": 1.55, "ωB97M-V": 1.83}, {"member": "with one atom from each of two neighbouring top atoms that aren't dimerised (GeH–H and GeH–H)", "r²SCAN+rVV10": 2.11, "HSE06-D3(BJ)": 2.14, "rev-vdW-DF2": 1.87, "RPBE": 1.87}], "agreement": {"margin": 0.03, "all methods but RPBE and ωB97M-V on a cluster and CCSD(T) on a cluster": {"on_each_member's_sign": {"agree": 4, "disagree": 0}, "on_each_pair's_order": {"agree": 4, "disagree": 0, "too_close_to_tell": 2}}, "all methods": {"on_each_member's_sign": {"agree": 4, "disagree": 0}, "on_each_pair's_order": {"agree": 4, "disagree": 0, "too_close_to_tell": 2}}, "HSE06-D3(BJ) against r²SCAN+rVV10": {"on_each_member's_sign": {"agree": 4, "disagree": 0}, "on_each_pair's_order": {"agree": 5, "disagree": 0, "too_close_to_tell": 1}, "mean_difference": 0.0525, "mean_absolute_difference_as_percent_of_the_mean_size": 2.8, "mean_absolute_difference_in_changes_between_members_as_percent_of_their_mean_size": 6.3}, "rev-vdW-DF2 against r²SCAN+rVV10": {"on_each_member's_sign": {"agree": 4, "disagree": 0}, "on_each_pair's_order": {"agree": 4, "disagree": 0, "too_close_to_tell": 2}, "mean_difference": -0.277, "mean_absolute_difference_as_percent_of_the_mean_size": 14.6, "mean_absolute_difference_in_changes_between_members_as_percent_of_their_mean_size": 35.3}, "RPBE against r²SCAN+rVV10": {"on_each_member's_sign": {"agree": 4, "disagree": 0}, "on_each_pair's_order": {"agree": 5, "disagree": 0, "too_close_to_tell": 1}, "mean_difference": -0.23, "mean_absolute_difference_as_percent_of_the_mean_size": 12.1, "mean_absolute_difference_in_changes_between_members_as_percent_of_their_mean_size": 31.9}}}, {"quantity": "the largest rise on the whole way from the reactants to the products, any desorption included, in eV", "methods_and_checks": ["Plane-wave PAW DFT on slabs in the DFT code, with no zero-point terms. A learned potential proposed the structures, r²SCAN+rVV10 converged them, and any other method is a single point on those. This sort of step missed our check against measurements. Against 6 measured barriers to the desorption of H₂ from Si, Ge and diamond, and of HCl and HBr from Ge, with zero-point terms added and the lowest of our mechanisms for each, r²SCAN+rVV10 was off by 0.33 eV on average (15% of their mean size), and too high in 4. On the same structures the error was 0.34 eV (15%) in HSE06-D3(BJ), 0.43 eV (19%) in rev-vdW-DF2, 0.49 eV (21%) in RPBE. Of 8 differences over 0.3 eV between those cases, r²SCAN+rVV10 had the right sign in 8, and was off by 0.63 eV (39%) on average. Most of the references rest on desorption peaks with an assumed prefactor, and are uncertain by about 15%. The largest misses, on diamond, are each for one mechanism. RPBE has no dispersion term, so can put a state that dispersion binds, as it does a large adsorbed molecule, far too high. The methods' agreement is therefore also counted without it. A value “on a cluster” is a hybrid's on the slab, corrected to the named method on a cluster that is cut from it, and so isn't independent of that hybrid's."], "members": [{"member": "at neighbouring atoms of two dimers in one row (Ge–H and Ge–H)", "r²SCAN+rVV10": 1.65, "HSE06-D3(BJ)": 1.7, "rev-vdW-DF2": 1.31, "RPBE": 1.32, "ωB97M-V on a cluster": 1.79}, {"member": "at the two atoms of one dimer (Ge–H and Ge–H)", "r²SCAN+rVV10": 2.19, "HSE06-D3(BJ)": 2.25, "rev-vdW-DF2": 1.88, "RPBE": 1.95, "ωB97M-V on a cluster": 2.57}, {"member": "with both atoms from the first of two neighbouring top atoms that aren't dimerised (GeH–H and GeH–H)", "note": "Its own record lists a doubt.", "r²SCAN+rVV10": 1.66, "CCSD(T) on a cluster": 1.83, "HSE06-D3(BJ)": 1.73, "rev-vdW-DF2": 1.49, "RPBE": 1.55, "ωB97M-V": 1.83}, {"member": "with one atom from each of two neighbouring top atoms that aren't dimerised (GeH–H and GeH–H)", "r²SCAN+rVV10": 2.11, "HSE06-D3(BJ)": 2.14, "rev-vdW-DF2": 1.87, "RPBE": 1.87}], "agreement": {"margin": 0.03, "all methods but RPBE and ωB97M-V on a cluster and CCSD(T) on a cluster": {"on_each_member's_sign": {"agree": 4, "disagree": 0}, "on_each_pair's_order": {"agree": 4, "disagree": 0, "too_close_to_tell": 2}}, "all methods": {"on_each_member's_sign": {"agree": 4, "disagree": 0}, "on_each_pair's_order": {"agree": 4, "disagree": 0, "too_close_to_tell": 2}}, "HSE06-D3(BJ) against r²SCAN+rVV10": {"on_each_member's_sign": {"agree": 4, "disagree": 0}, "on_each_pair's_order": {"agree": 5, "disagree": 0, "too_close_to_tell": 1}, "mean_difference": 0.0525, "mean_absolute_difference_as_percent_of_the_mean_size": 2.8, "mean_absolute_difference_in_changes_between_members_as_percent_of_their_mean_size": 6.3}, "rev-vdW-DF2 against r²SCAN+rVV10": {"on_each_member's_sign": {"agree": 4, "disagree": 0}, "on_each_pair's_order": {"agree": 4, "disagree": 0, "too_close_to_tell": 2}, "mean_difference": -0.265, "mean_absolute_difference_as_percent_of_the_mean_size": 13.9, "mean_absolute_difference_in_changes_between_members_as_percent_of_their_mean_size": 28.0}, "RPBE against r²SCAN+rVV10": {"on_each_member's_sign": {"agree": 4, "disagree": 0}, "on_each_pair's_order": {"agree": 5, "disagree": 0, "too_close_to_tell": 1}, "mean_difference": -0.23, "mean_absolute_difference_as_percent_of_the_mean_size": 12.1, "mean_absolute_difference_in_changes_between_members_as_percent_of_their_mean_size": 31.9}, "ωB97M-V on a cluster against r²SCAN+rVV10": {"on_each_member's_sign": {"agree": 2, "disagree": 0}, "on_each_pair's_order": {"agree": 1, "disagree": 0}, "mean_difference": 0.26, "mean_absolute_difference_as_percent_of_the_mean_size": 13.5, "mean_absolute_difference_in_changes_between_members_as_percent_of_their_mean_size": 44.4}}}, {"quantity": "the reaction energy, in eV", "methods_and_checks": ["Plane-wave PAW DFT on slabs in the DFT code, with no zero-point terms. A learned potential proposed the structures, r²SCAN+rVV10 converged them, and any other method is a single point on those. This sort of step missed our check against measurements. Against 6 measured barriers to the desorption of H₂ from Si, Ge and diamond, and of HCl and HBr from Ge, with zero-point terms added and the lowest of our mechanisms for each, r²SCAN+rVV10 was off by 0.33 eV on average (15% of their mean size), and too high in 4. On the same structures the error was 0.34 eV (15%) in HSE06-D3(BJ), 0.43 eV (19%) in rev-vdW-DF2, 0.49 eV (21%) in RPBE. Of 8 differences over 0.3 eV between those cases, r²SCAN+rVV10 had the right sign in 8, and was off by 0.63 eV (39%) on average. Most of the references rest on desorption peaks with an assumed prefactor, and are uncertain by about 15%. The largest misses, on diamond, are each for one mechanism. RPBE has no dispersion term, so can put a state that dispersion binds, as it does a large adsorbed molecule, far too high. The methods' agreement is therefore also counted without it. A value “on a cluster” is a hybrid's on the slab, corrected to the named method on a cluster that is cut from it, and so isn't independent of that hybrid's."], "members": [{"member": "at neighbouring atoms of two dimers in one row (Ge–H and Ge–H)", "r²SCAN+rVV10": 1.65, "HSE06-D3(BJ)": 1.67, "rev-vdW-DF2": 1.17, "RPBE": 1.08, "ωB97M-V on a cluster": 1.79}, {"member": "at the two atoms of one dimer (Ge–H and Ge–H)", "r²SCAN+rVV10": 1.4, "HSE06-D3(BJ)": 1.4, "rev-vdW-DF2": 0.96, "RPBE": 0.84, "ωB97M-V on a cluster": 1.5}, {"member": "with both atoms from the first of two neighbouring top atoms that aren't dimerised (GeH–H and GeH–H)", "note": "Its own record lists a doubt.", "r²SCAN+rVV10": 0.88, "CCSD(T) on a cluster": 1.12, "HSE06-D3(BJ)": 0.92, "rev-vdW-DF2": 0.54, "RPBE": 0.4, "ωB97M-V": 1.09}, {"member": "with one atom from each of two neighbouring top atoms that aren't dimerised (GeH–H and GeH–H)", "r²SCAN+rVV10": -0.04, "HSE06-D3(BJ)": 0.0, "rev-vdW-DF2": -0.12, "RPBE": -0.31, "ωB97M-V on a cluster": 0.04}], "agreement": {"margin": 0.03, "all methods but RPBE and ωB97M-V on a cluster and CCSD(T) on a cluster": {"on_each_member's_sign": {"agree": 3, "disagree": 0, "too_close_to_tell": 1}, "on_each_pair's_order": {"agree": 6, "disagree": 0}}, "all methods": {"on_each_member's_sign": {"agree": 3, "disagree": 1}, "on_each_pair's_order": {"agree": 6, "disagree": 0}}, "HSE06-D3(BJ) against r²SCAN+rVV10": {"on_each_member's_sign": {"agree": 3, "disagree": 0, "too_close_to_tell": 1}, "on_each_pair's_order": {"agree": 6, "disagree": 0}, "mean_difference": 0.025, "mean_absolute_difference_as_percent_of_the_mean_size": 2.5, "mean_absolute_difference_in_changes_between_members_as_percent_of_their_mean_size": 2.5}, "rev-vdW-DF2 against r²SCAN+rVV10": {"on_each_member's_sign": {"agree": 4, "disagree": 0}, "on_each_pair's_order": {"agree": 6, "disagree": 0}, "mean_difference": -0.335, "mean_absolute_difference_as_percent_of_the_mean_size": 33.8, "mean_absolute_difference_in_changes_between_members_as_percent_of_their_mean_size": 23.3}, "RPBE against r²SCAN+rVV10": {"on_each_member's_sign": {"agree": 4, "disagree": 0}, "on_each_pair's_order": {"agree": 6, "disagree": 0}, "mean_difference": -0.47, "mean_absolute_difference_as_percent_of_the_mean_size": 47.4, "mean_absolute_difference_in_changes_between_members_as_percent_of_their_mean_size": 17.5}, "ωB97M-V on a cluster against r²SCAN+rVV10": {"on_each_member's_sign": {"agree": 2, "disagree": 1}, "on_each_pair's_order": {"agree": 3, "disagree": 0}, "mean_difference": 0.107, "mean_absolute_difference_as_percent_of_the_mean_size": 10.4, "mean_absolute_difference_in_changes_between_members_as_percent_of_their_mean_size": 3.6}}}]}